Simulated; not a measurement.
{"formula": "Sb2TeS2", "space_group": "C2/m", "property": "Mössbauer parameters", "of": {"nucleus": "121Sb"}, "method": {"name": "r²SCAN+rVV10", "program": "dft", "known_error": "In our tests its isomer shifts missed 16 measured ones by 0.5 mm/s on average, and its quadrupole couplings missed 83 measured ones of various elements, three of them Sb's, by 10% in the median."}, "notes": ["The parameters are for atoms at rest. Velocities are for the γ ray of 37.13 keV. The coupling is eQVzz, for the ground level's tabulated quadrupole moment Q of −543 mb (Stone, IAEA, INDC(NDS)-0833, 2021). A site's number counts its element's sites in the structure's order.", "The isomer shift is against InSb, from the density at the nucleus by a straight line that is fitted to the measured shifts of 16 sites. In our tests that line put InSb itself at +0.47 mm/s, and not at zero. How well it ranks similar crystals hasn't been tested.", "Spin–orbit coupling is left out, which can move the gradients at and beside Sb and Te. In our tests it moved some heavy elements' by next to nothing, and Bi's in Bi₂Se₃ by over half.", "The remaining notes are on the crystal's structure and ground state.", "Without spin–orbit coupling, a narrow gap in r²SCAN+rVV10 of a compound of Sb, Te, Hg or Tl can be too wide as well as too narrow.", "With spin–orbit coupling a gap in r²SCAN+rVV10 is usually too narrow, so it needn't be nearer the real one than the gap without."], "caution": "The crystal's structure or ground state is in some doubt; see the notes after the results.", "values": {"sites": {"Sb1": {"isomer_shift_mm_per_s": -5.69, "quadrupole_coupling_mm_per_s": 9.07, "Vzz_1e21_V_per_m2": -20.7, "asymmetry": 0.2, "Vzz_axis": "towards a neighbouring Te"}, "Sb2": {"isomer_shift_mm_per_s": -4.57, "quadrupole_coupling_mm_per_s": 8.51, "Vzz_1e21_V_per_m2": -19.4, "asymmetry": 0.26, "Vzz_axis": "at 50° to its shortest bond (to S)"}}, "mean_isomer_shift_mm_per_s": -5.13}, "structure": {"cell": {"a": 20.383, "b": 3.92, "c": 8.833, "beta": 121.27}, "sites": [["Sb", "4i", 0.1386, 0, 0.3839], ["Sb", "4i", 0.3423, 0, 0.1831], ["Te", "4i", 0.2728, 0, 0.7183], ["S", "4i", 0.0875, 0, 0.8503], ["S", "4i", 0.4202, 0, 0.5122]], "relaxed_in": "r²SCAN+rVV10", "starting_structure": "a calculated one from the Alexandria database"}, "ground_state": {"method": "r²SCAN+rVV10", "program": "dft", "energy_above_hull_meV_per_atom": 115, "magnetic_order": "none"}, "notes_on_the_results": {"notes": ["By Löwdin's projections, Sb1's valence shell holds 1.89 s and 2.59 p electrons, of which the p orbital along the axis of Vzz holds 0.97 electrons, and the two across it 0.81 each on average; Sb2's valence shell holds 1.83 s and 2.50 p electrons, of which the p orbital along the axis of Vzz holds 0.96 electrons, and the two across it 0.77 each on average. These counts move charge from anions to cations, so they compare only between sites with like neighbours, and to about 0.03 electron. In our tests an imbalance of under 0.2 electron followed the gradient poorly. In a few test crystals an s electron was worth about −19 mm/s of shift, and a p electron +1.", "The remaining notes are on the crystal's structure and ground state.", "The crystal's relaxation moved far from the starting structure.", "Another structure of this formula, one built by analogy with a form of Sb₂TeSe₂, in space group R3m, whose strongest bonds, judged by their lengths, form layers, lies 72 meV per atom below the crystal."]}, "run_times": {"this_property": ["r²SCAN+rVV10 single point with electric field gradients (10 atoms, 160 k-points): 11 s on 16 vCPUs (AMD EPYC).", "r²SCAN+rVV10 single point (10 atoms, 160 k-points): 12 s on 16 vCPUs (AMD EPYC).", "Together these used 6.1 vCPU-minutes."]}}